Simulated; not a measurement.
{"formula": "Li3Co2Fe2O8", "space_group": "P-1", "property": "effective masses", "method": {"name": "r²SCAN+U without spin–orbit coupling or phonons, as the bare bands' conductivity masses, averaged over each edge's carriers at 300 K", "program": "The DFT code and BoltzTraP2 26.3.1"}, "notes": ["A carrier's mass is the harmonic mean over directions.", "The distance to the next band is the least at one k-point, among the states within 0.1 eV of the edge.", "The moments are held in their order, which a real crystal may have lost at 300 K. Another order, even of nearly the same energy, can halve or double a heavy mass.", "Values are capped at 50 mₑ. A heavier mass is only rough, and the interpolation's noise can make it far too light.", "These masses can depend strongly on the U, and with the same U two codes differed by a quarter in one of our tests. Real carriers in such a crystal may hop as small polarons, which are left out.", "The remaining notes are on the crystal's structure and ground state.", "The crystal's structure is within 0.1 Å of space group C2/m.", "In our tests on oxides, the gap in r²SCAN with a U missed measured ones by 0.5 eV on average, and was about as often too wide as too narrow.", "r²SCAN+U can choose the wrong magnetic order, or give one to a crystal that really has none.", "With a U, an order of the d orbitals can distort a crystal far more than it really does."], "caution": "Some of these results are doubtful; see the notes after them.", "structure": {"cell": {"a": 5.723, "b": 5.747, "c": 5.762, "alpha": 61.35, "beta": 60.69, "gamma": 60.87}, "sites": [["Li", "1a", 0, 0, 0], ["Li", "1b", 0, 0, 0.5], ["Li", "1c", 0, 0.5, 0], ["Co", "1g", 0, 0.5, 0.5], ["Co", "1h", 0.5, 0.5, 0.5], ["Fe", "1e", 0.5, 0.5, 0], ["Fe", "1f", 0.5, 0, 0.5], ["O", "2i", 0.235, 0.2707, 0.271], ["O", "2i", 0.2444, 0.712, 0.2834], ["O", "2i", 0.2493, 0.2771, 0.7156], ["O", "2i", 0.2717, 0.7369, 0.7422]], "relaxed_in": "r²SCAN+U (U = 2.3 eV on Co and 2.5 eV on Fe)", "starting_structure": "a calculated one from the Materials Project"}, "values": {"electron_mass_mₑ": 17, "electron_masses_by_direction_mₑ": {"at 19° from the normal to the ac plane": 9.0, "at 3° from [10−1]": 19, "along [111]": "over 50"}, "electron_density_of_states_mass_mₑ": 9.3, "effective_density_of_conduction_states_at_300_K_per_cm3": 7.1e+20, "distance_to_the_next_conduction_band_of_its_spin_eV": 0.01, "hole_mass_mₑ": 3.7, "hole_masses_by_direction_mₑ": {"at 21° from [01−1]": 1.8, "at 9° from [10−1]": 4.0, "along [111]": "over 50"}, "hole_density_of_states_mass_mₑ": 4.9, "effective_density_of_valence_states_at_300_K_per_cm3": 2.8e+20, "distance_to_the_next_valence_band_of_its_spin_eV": 0.01}, "ground_state": {"method": "r²SCAN+U", "program": "dft", "energy_above_hull_meV_per_atom": 65, "magnetic_order": "antiferromagnetic"}, "notes_on_the_results": {"notes": ["Electrons: 9.03 mₑ at 19° from the normal to the ac plane, 18.7 at 3° from [10−1] and 130 along [111], with a harmonic mean of 17.4. Their density-of-states mass, with all bands and valleys, is 9.30 mₑ. At the edge's own wavevector, the next band of its spin lies 0.20 eV higher. Among the states within 0.1 eV of the edge, that vertical distance falls to about 0.01 eV.", "Holes: 1.77 mₑ at 21° from [01−1], 3.99 at 9° from [10−1] and 280 along [111], with a harmonic mean of 3.67. Their density-of-states mass, with all bands and valleys, is 4.94 mₑ. At the edge's own wavevector, the next band of its spin lies 0.07 eV lower. Among the states within 0.1 eV of the edge, that vertical distance falls to about 0.01 eV.", "The gap of these bands, 1.28 eV, is well under HSE06's, 2.49, but HSE06 can overstate the gaps of such compounds, so either may be the nearer.", "The magnetic cell is twice as large as the crystal's primitive cell. That folds the bands, so the next band can be the same one, brought from another wavevector.", "The remaining notes are on the crystal's structure and ground state.", "The crystal's relaxation began in space group C2/m with 15 atoms in the primitive cell, and didn't keep that symmetry.", "In rougher runs, whose k-points may differ, another magnetic order lies only 2.0 meV per magnetic atom above the one that is given, and has a gap in r²SCAN+U that is about 0.4 eV narrower.", "In r²SCAN+U, the closest state found with a higher spin on some of its Co lies 481 meV per such Co above the ground state. The balance between spin states depends strongly on the U, so the real crystal may be in another.", "Its low-spin Co has almost no moment, but its two spins fill different mixtures of the d orbitals. This method can give that near a spin crossover, and it may not be real.", "Its competing phases had fewer starts in their searches, so one with Co may have a lower state too, which would raise the energy above the hull."], "on_the_method": {"known_error": "We have no test on magnets or on bands as narrow as its electrons' and holes', whose masses depend strongly on the functional and the U, and whose real carriers often hop as small polarons."}}, "run_times": {"this_property": ["r²SCAN+U single point with band energies, 5 runs (30 atoms, 224 k-points, spin-polarised): from 87 s (bands at 114 k-points) to 6.0 min (bands at 272 k-points) on 16 vCPUs (Intel Xeon), summing to 15 min.", "BoltzTraP2, band interpolation and Boltzmann transport (30 atoms, 10 bands, 652 irreducible k-points): 26 s on 4 vCPUs (AMD EPYC).", "Together these used 3.9 vCPU-hours."]}}